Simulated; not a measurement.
{"formula": "CaMnP2", "space_group": "Pnma", "property": "plasma frequency and Fermi velocity", "method": {"name": "r²SCAN", "program": "The DFT code and BoltzTraP2 26.3.1", "known_error": "In our tests on 28 metals, its plasma frequencies missed the measured ones by 13% in the median and were mostly too high, most of all in the magnets Fe and FeSn, at 1.7 and 2.6 times the measured."}, "notes": ["BoltzTraP2 interpolated the bands from 5865 irreducible k-points. The sums over the Fermi surface are at 300 K, without spin–orbit coupling. The plasma frequency is Drude's, unscreened. All electrons are taken to have one mean free path λ, which isn't calculated. Correlations that make electrons heavier are left out.", "These are the figures of the magnetic order that is given, and can change much with that order.", "The remaining notes are on the crystal's structure and ground state.", "r²SCAN can give a metal moments that are too large, or that the real one lacks, and can choose the wrong order."], "caution": "Some of these results are doubtful; see the notes after them.", "values": {"plasma_frequency_eV": 0.96, "rms_fermi_velocity_1e5_m_per_s": 3.66, "resistivity_times_mean_free_path_1e-16_ohm_m2": 290, "lowest_plasma_frequency_eV": 0.2, "highest_plasma_frequency_eV": 1.48, "resistivity_times_mean_free_path_along_best_axis_1e-16_ohm_m2": 150, "resistivity_times_mean_free_path_along_worst_axis_1e-16_ohm_m2": null}, "structure": {"cell": {"a": 20.611, "b": 3.768, "c": 3.933}, "sites": [["Ca", "4c", 0.1087, 0.25, 0.1943], ["Mn", "4c", 0.2519, 0.25, 0.6965], ["P", "4c", 0.0035, 0.25, 0.678], ["P", "4c", 0.3205, 0.25, 0.1964]], "relaxed_in": "r²SCAN", "starting_structure": "a calculated one from the Alexandria database"}, "ground_state": {"method": "r²SCAN", "program": "dft", "energy_above_hull_meV_per_atom": 52, "magnetic_order": "antiferromagnetic"}, "notes_on_the_results": {"notes": ["The plasma frequency is 1.48 eV along b, 0.74 along c and 0.20 along a, with a root mean square of 0.96. On their own k-mesh, these sums have 0.050 states per eV and atom at the Fermi level.", "The resistivity times λ is 150 × 10⁻¹⁶ Ω m² along b, 363 along c and 1100 along a, with a harmonic mean of 290. A product of over 999 isn't given as a value, since it is only rough, and the k-mesh's noise can make it far too low.", "A plasma frequency under 0.2 eV may be mostly the k-mesh's noise.", "In this method it has few carriers, whose number rests on a slight overlap of the bands, so these figures are only rough.", "The remaining notes are on the crystal's structure and ground state.", "Another structure of this formula, one from our own calculations in space group Amm2, lies 24 meV per atom below the crystal.", "The ground state's bands, in r²SCAN, touch or overlap only slightly, and that functional can close a real gap."]}, "run_times": {"this_property": ["r²SCAN single point with band energies, 24 runs (16 atoms, 308 k-points, spin-polarised): from 89 s (bands at 147 k-points) to 3.5 min (bands at 554 k-points) on 16 vCPUs (Intel Xeon), summing to 53 min.", "BoltzTraP2, band interpolation and Boltzmann transport, 5 runs (16 atoms, 16 bands): from 5 s (63 irreducible k-points) to 35 s (2,214 irreducible k-points) on 4 vCPUs (AMD EPYC), summing to 64 s.", "BoltzTraP2, band interpolation and Boltzmann transport (16 atoms, 16 bands, 5,865 irreducible k-points): 1.8 min on 32 vCPUs (AMD EPYC).", "Together these used 15 vCPU-hours."]}}